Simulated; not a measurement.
{"series": "An insertion into one of a surface atom's bonds (the etchant: CF₂; the surface: α-cristobalite SiO₂(101) with 4.9 F per nm²; the site: 1; the atom's end groups at first: F; the kind of bond: one to the solid; the earlier steps' gas: HF)", "what_changes": "the number of earlier steps on that atom", "about": "These values are gathered from the members' own records, and the series may have further members that aren't given here. A pair of members is compared in the methods that have both. The methods disagree on it if two put it in opposite orders, each by more than any stated margin, and it's otherwise too close to tell if one is within that margin. Signs are counted likewise. A percentage is null where the mean size is within the margin. Agreement between methods doesn't show that they're right.", "quantities": [{"quantity": "the barrier from the lowest earlier minimum on the surface to the saddle, in eV", "methods_and_checks": ["Plane-wave PAW DFT on slabs in VASP 6.6.1, with no zero-point terms. A learned potential proposed the structures, r²SCAN+rVV10 converged them, and any other method is a single point on those. Where 17 saddles from the same search were set against experiments, mostly for small molecules on silicon and metals, r²SCAN+rVV10's energy from the gas was off by 0.38 eV on average (70% of their mean size), and too low in 16. Against seven measured activation energies of eliminations from silanes, halodisilanes and germanes in the gas, r²SCAN+rVV10 with zero-point terms was off by 0.18 eV on average (8%), and missed our mark on the changes between like reactions (0.28 eV off, or about 100% of their mean size). On those molecules ωB97M-V (7%) and CCSD(T) (5%) met our marks. These checks, and any counts of repeated searches, are from calculations in our DFT code, another code. The quickest 26 of 28 steps that were searched afresh in both codes had the same sort of outcome, though in one a search found only a part of the path. Their r²SCAN+rVV10 barriers and other energies differed by a mean 0.018 eV (under 2%), and by at most 0.05 eV but for two reaction energies (0.13 and 0.28 eV), whose searches probably found different products. The other 2 weren't compared. RPBE has no dispersion term, so can put a state that dispersion binds, as it does a large adsorbed molecule, far too high. The methods' agreement is therefore also counted without it. A value “on a cluster” is a hybrid's on the slab, corrected to the named method on a cluster that is cut from it, and so isn't independent of that hybrid's."], "members": [{"member": "0, (*O)₃SiF, bond to *O (a back bond)", "r²SCAN+rVV10": 0.52, "CCSD(T) on a cluster": 0.9, "HSE06-D3(BJ)": 0.59, "rev-vdW-DF2": 0.48, "RPBE": 0.76, "ωB97M-V on a cluster": 0.79}, {"member": "1, (*O)₂SiF₂, bond to *O (a back bond)", "r²SCAN+rVV10": 0.49, "CCSD(T) on a cluster": 0.85, "HSE06-D3(BJ)": 0.54, "rev-vdW-DF2": 0.45, "RPBE": 0.71, "ωB97M-V on a cluster": 0.75}, {"member": "2, (*O)SiF₃, bond to *O (a back bond)", "r²SCAN+rVV10": 0.8, "CCSD(T) on a cluster": 1.31, "HSE06-D3(BJ)": 0.96, "rev-vdW-DF2": 0.78, "RPBE": 1.04, "ωB97M-V on a cluster": 1.18}], "agreement": {"margin": 0.03, "all methods but CCSD(T) on a cluster and RPBE and ωB97M-V on a cluster": {"on_each_member's_sign": {"agree": 3, "disagree": 0}, "on_each_pair's_order": {"agree": 2, "disagree": 0, "too_close_to_tell": 1}}, "all methods": {"on_each_member's_sign": {"agree": 3, "disagree": 0}, "on_each_pair's_order": {"agree": 2, "disagree": 0, "too_close_to_tell": 1}}, "HSE06-D3(BJ) against r²SCAN+rVV10": {"on_each_member's_sign": {"agree": 3, "disagree": 0}, "on_each_pair's_order": {"agree": 2, "disagree": 0, "too_close_to_tell": 1}, "mean_difference": 0.0933, "mean_absolute_difference_as_percent_of_the_mean_size": 15.5, "mean_absolute_difference_in_changes_between_members_as_percent_of_their_mean_size": 35.5}, "rev-vdW-DF2 against r²SCAN+rVV10": {"on_each_member's_sign": {"agree": 3, "disagree": 0}, "on_each_pair's_order": {"agree": 2, "disagree": 0, "too_close_to_tell": 1}, "mean_difference": -0.0333, "mean_absolute_difference_as_percent_of_the_mean_size": 5.5, "mean_absolute_difference_in_changes_between_members_as_percent_of_their_mean_size": 6.5}, "CCSD(T) on a cluster against r²SCAN+rVV10": {"on_each_member's_sign": {"agree": 3, "disagree": 0}, "on_each_pair's_order": {"agree": 2, "disagree": 0, "too_close_to_tell": 1}, "mean_difference": 0.417, "mean_absolute_difference_as_percent_of_the_mean_size": 69.1, "mean_absolute_difference_in_changes_between_members_as_percent_of_their_mean_size": 48.4}, "RPBE against r²SCAN+rVV10": {"on_each_member's_sign": {"agree": 3, "disagree": 0}, "on_each_pair's_order": {"agree": 2, "disagree": 0, "too_close_to_tell": 1}, "mean_difference": 0.233, "mean_absolute_difference_as_percent_of_the_mean_size": 38.7, "mean_absolute_difference_in_changes_between_members_as_percent_of_their_mean_size": 6.5}, "ωB97M-V on a cluster against r²SCAN+rVV10": {"on_each_member's_sign": {"agree": 3, "disagree": 0}, "on_each_pair's_order": {"agree": 2, "disagree": 0, "too_close_to_tell": 1}, "mean_difference": 0.303, "mean_absolute_difference_as_percent_of_the_mean_size": 50.3, "mean_absolute_difference_in_changes_between_members_as_percent_of_their_mean_size": 38.7}}}, {"quantity": "the largest rise on the whole way from the reactants to the products, any desorption included, in eV", "methods_and_checks": ["Plane-wave PAW DFT on slabs in VASP 6.6.1, with no zero-point terms. A learned potential proposed the structures, r²SCAN+rVV10 converged them, and any other method is a single point on those. Where 17 saddles from the same search were set against experiments, mostly for small molecules on silicon and metals, r²SCAN+rVV10's energy from the gas was off by 0.38 eV on average (70% of their mean size), and too low in 16. Against seven measured activation energies of eliminations from silanes, halodisilanes and germanes in the gas, r²SCAN+rVV10 with zero-point terms was off by 0.18 eV on average (8%), and missed our mark on the changes between like reactions (0.28 eV off, or about 100% of their mean size). On those molecules ωB97M-V (7%) and CCSD(T) (5%) met our marks. These checks, and any counts of repeated searches, are from calculations in our DFT code, another code. The quickest 26 of 28 steps that were searched afresh in both codes had the same sort of outcome, though in one a search found only a part of the path. Their r²SCAN+rVV10 barriers and other energies differed by a mean 0.018 eV (under 2%), and by at most 0.05 eV but for two reaction energies (0.13 and 0.28 eV), whose searches probably found different products. The other 2 weren't compared. RPBE has no dispersion term, so can put a state that dispersion binds, as it does a large adsorbed molecule, far too high. The methods' agreement is therefore also counted without it. A value “on a cluster” is a hybrid's on the slab, corrected to the named method on a cluster that is cut from it, and so isn't independent of that hybrid's."], "members": [{"member": "0, (*O)₃SiF, bond to *O (a back bond)", "r²SCAN+rVV10": 0.52, "CCSD(T) on a cluster": 0.9, "HSE06-D3(BJ)": 0.59, "rev-vdW-DF2": 0.48, "RPBE": 0.83, "ωB97M-V on a cluster": 0.79}, {"member": "1, (*O)₂SiF₂, bond to *O (a back bond)", "r²SCAN+rVV10": 0.49, "CCSD(T) on a cluster": 0.85, "HSE06-D3(BJ)": 0.54, "rev-vdW-DF2": 0.45, "RPBE": 0.79, "ωB97M-V on a cluster": 0.75}, {"member": "2, (*O)SiF₃, bond to *O (a back bond)", "r²SCAN+rVV10": 0.8, "CCSD(T) on a cluster": 1.31, "HSE06-D3(BJ)": 0.96, "rev-vdW-DF2": 0.78, "RPBE": 1.04, "ωB97M-V on a cluster": 1.18}], "agreement": {"margin": 0.03, "all methods but CCSD(T) on a cluster and RPBE and ωB97M-V on a cluster": {"on_each_member's_sign": {"agree": 3, "disagree": 0}, "on_each_pair's_order": {"agree": 2, "disagree": 0, "too_close_to_tell": 1}}, "all methods": {"on_each_member's_sign": {"agree": 3, "disagree": 0}, "on_each_pair's_order": {"agree": 2, "disagree": 0, "too_close_to_tell": 1}}, "HSE06-D3(BJ) against r²SCAN+rVV10": {"on_each_member's_sign": {"agree": 3, "disagree": 0}, "on_each_pair's_order": {"agree": 2, "disagree": 0, "too_close_to_tell": 1}, "mean_difference": 0.0933, "mean_absolute_difference_as_percent_of_the_mean_size": 15.5, "mean_absolute_difference_in_changes_between_members_as_percent_of_their_mean_size": 35.5}, "rev-vdW-DF2 against r²SCAN+rVV10": {"on_each_member's_sign": {"agree": 3, "disagree": 0}, "on_each_pair's_order": {"agree": 2, "disagree": 0, "too_close_to_tell": 1}, "mean_difference": -0.0333, "mean_absolute_difference_as_percent_of_the_mean_size": 5.5, "mean_absolute_difference_in_changes_between_members_as_percent_of_their_mean_size": 6.5}, "CCSD(T) on a cluster against r²SCAN+rVV10": {"on_each_member's_sign": {"agree": 3, "disagree": 0}, "on_each_pair's_order": {"agree": 2, "disagree": 0, "too_close_to_tell": 1}, "mean_difference": 0.417, "mean_absolute_difference_as_percent_of_the_mean_size": 69.1, "mean_absolute_difference_in_changes_between_members_as_percent_of_their_mean_size": 48.4}, "RPBE against r²SCAN+rVV10": {"on_each_member's_sign": {"agree": 3, "disagree": 0}, "on_each_pair's_order": {"agree": 2, "disagree": 0, "too_close_to_tell": 1}, "mean_difference": 0.283, "mean_absolute_difference_as_percent_of_the_mean_size": 47.0, "mean_absolute_difference_in_changes_between_members_as_percent_of_their_mean_size": 22.6}, "ωB97M-V on a cluster against r²SCAN+rVV10": {"on_each_member's_sign": {"agree": 3, "disagree": 0}, "on_each_pair's_order": {"agree": 2, "disagree": 0, "too_close_to_tell": 1}, "mean_difference": 0.303, "mean_absolute_difference_as_percent_of_the_mean_size": 50.3, "mean_absolute_difference_in_changes_between_members_as_percent_of_their_mean_size": 38.7}}}, {"quantity": "the saddle's energy from the gas, in eV", "methods_and_checks": ["Plane-wave PAW DFT on slabs in VASP 6.6.1, with no zero-point terms. A learned potential proposed the structures, r²SCAN+rVV10 converged them, and any other method is a single point on those. Where 17 saddles from the same search were set against experiments, mostly for small molecules on silicon and metals, r²SCAN+rVV10's energy from the gas was off by 0.38 eV on average (70% of their mean size), and too low in 16. Against seven measured activation energies of eliminations from silanes, halodisilanes and germanes in the gas, r²SCAN+rVV10 with zero-point terms was off by 0.18 eV on average (8%), and missed our mark on the changes between like reactions (0.28 eV off, or about 100% of their mean size). On those molecules ωB97M-V (7%) and CCSD(T) (5%) met our marks. These checks, and any counts of repeated searches, are from calculations in our DFT code, another code. The quickest 26 of 28 steps that were searched afresh in both codes had the same sort of outcome, though in one a search found only a part of the path. Their r²SCAN+rVV10 barriers and other energies differed by a mean 0.018 eV (under 2%), and by at most 0.05 eV but for two reaction energies (0.13 and 0.28 eV), whose searches probably found different products. The other 2 weren't compared. RPBE has no dispersion term, so can put a state that dispersion binds, as it does a large adsorbed molecule, far too high. The methods' agreement is therefore also counted without it. A value “on a cluster” is a hybrid's on the slab, corrected to the named method on a cluster that is cut from it, and so isn't independent of that hybrid's."], "members": [{"member": "0, (*O)₃SiF, bond to *O (a back bond)", "r²SCAN+rVV10": 0.27, "CCSD(T) on a cluster": 0.72, "HSE06-D3(BJ)": 0.4, "rev-vdW-DF2": 0.29, "RPBE": 0.83, "ωB97M-V on a cluster": 0.6}, {"member": "1, (*O)₂SiF₂, bond to *O (a back bond)", "r²SCAN+rVV10": 0.25, "CCSD(T) on a cluster": 0.67, "HSE06-D3(BJ)": 0.35, "rev-vdW-DF2": 0.26, "RPBE": 0.79, "ωB97M-V on a cluster": 0.56}, {"member": "2, (*O)SiF₃, bond to *O (a back bond)", "r²SCAN+rVV10": 0.29, "CCSD(T) on a cluster": 0.88, "HSE06-D3(BJ)": 0.52, "rev-vdW-DF2": 0.33, "RPBE": 0.97, "ωB97M-V on a cluster": 0.74}], "agreement": {"margin": 0.03, "all methods but CCSD(T) on a cluster and RPBE and ωB97M-V on a cluster": {"on_each_member's_sign": {"agree": 3, "disagree": 0}, "on_each_pair's_order": {"agree": 1, "disagree": 0, "too_close_to_tell": 2}}, "all methods": {"on_each_member's_sign": {"agree": 3, "disagree": 0}, "on_each_pair's_order": {"agree": 1, "disagree": 0, "too_close_to_tell": 2}}, "HSE06-D3(BJ) against r²SCAN+rVV10": {"on_each_member's_sign": {"agree": 3, "disagree": 0}, "on_each_pair's_order": {"agree": 1, "disagree": 0, "too_close_to_tell": 2}, "mean_difference": 0.153, "mean_absolute_difference_as_percent_of_the_mean_size": 56.8, "mean_absolute_difference_in_changes_between_members_as_percent_of_their_mean_size": null}, "rev-vdW-DF2 against r²SCAN+rVV10": {"on_each_member's_sign": {"agree": 3, "disagree": 0}, "on_each_pair's_order": {"agree": 1, "disagree": 0, "too_close_to_tell": 2}, "mean_difference": 0.0233, "mean_absolute_difference_as_percent_of_the_mean_size": 8.6, "mean_absolute_difference_in_changes_between_members_as_percent_of_their_mean_size": null}, "CCSD(T) on a cluster against r²SCAN+rVV10": {"on_each_member's_sign": {"agree": 3, "disagree": 0}, "on_each_pair's_order": {"agree": 1, "disagree": 0, "too_close_to_tell": 2}, "mean_difference": 0.487, "mean_absolute_difference_as_percent_of_the_mean_size": 180.2, "mean_absolute_difference_in_changes_between_members_as_percent_of_their_mean_size": null}, "RPBE against r²SCAN+rVV10": {"on_each_member's_sign": {"agree": 3, "disagree": 0}, "on_each_pair's_order": {"agree": 1, "disagree": 0, "too_close_to_tell": 2}, "mean_difference": 0.593, "mean_absolute_difference_as_percent_of_the_mean_size": 219.8, "mean_absolute_difference_in_changes_between_members_as_percent_of_their_mean_size": null}, "ωB97M-V on a cluster against r²SCAN+rVV10": {"on_each_member's_sign": {"agree": 3, "disagree": 0}, "on_each_pair's_order": {"agree": 1, "disagree": 0, "too_close_to_tell": 2}, "mean_difference": 0.363, "mean_absolute_difference_as_percent_of_the_mean_size": 134.6, "mean_absolute_difference_in_changes_between_members_as_percent_of_their_mean_size": null}}}, {"quantity": "the adsorption energy, in eV", "methods_and_checks": ["Plane-wave PAW DFT on slabs in VASP 6.6.1, with no zero-point terms. A learned potential proposed the structures, r²SCAN+rVV10 converged them, and any other method is a single point on those. Where 17 saddles from the same search were set against experiments, mostly for small molecules on silicon and metals, r²SCAN+rVV10's energy from the gas was off by 0.38 eV on average (70% of their mean size), and too low in 16. Against seven measured activation energies of eliminations from silanes, halodisilanes and germanes in the gas, r²SCAN+rVV10 with zero-point terms was off by 0.18 eV on average (8%), and missed our mark on the changes between like reactions (0.28 eV off, or about 100% of their mean size). On those molecules ωB97M-V (7%) and CCSD(T) (5%) met our marks. These checks, and any counts of repeated searches, are from calculations in our DFT code, another code. The quickest 26 of 28 steps that were searched afresh in both codes had the same sort of outcome, though in one a search found only a part of the path. Their r²SCAN+rVV10 barriers and other energies differed by a mean 0.018 eV (under 2%), and by at most 0.05 eV but for two reaction energies (0.13 and 0.28 eV), whose searches probably found different products. The other 2 weren't compared. RPBE has no dispersion term, so can put a state that dispersion binds, as it does a large adsorbed molecule, far too high. The methods' agreement is therefore also counted without it. A value “on a cluster” is a hybrid's on the slab, corrected to the named method on a cluster that is cut from it, and so isn't independent of that hybrid's."], "members": [{"member": "0, (*O)₃SiF, bond to *O (a back bond)", "r²SCAN+rVV10": -0.25, "CCSD(T) on a cluster": -0.18, "HSE06-D3(BJ)": -0.19, "rev-vdW-DF2": -0.2, "RPBE": 0.07, "ωB97M-V on a cluster": -0.19}, {"member": "1, (*O)₂SiF₂, bond to *O (a back bond)", "r²SCAN+rVV10": -0.24, "CCSD(T) on a cluster": -0.18, "HSE06-D3(BJ)": -0.19, "rev-vdW-DF2": -0.19, "RPBE": 0.09, "ωB97M-V on a cluster": -0.19}, {"member": "2, (*O)SiF₃, bond to *O (a back bond)", "r²SCAN+rVV10": -0.51, "CCSD(T) on a cluster": -0.43, "HSE06-D3(BJ)": -0.44, "rev-vdW-DF2": -0.45, "RPBE": -0.07, "ωB97M-V on a cluster": -0.44}], "agreement": {"margin": 0.03, "all methods but CCSD(T) on a cluster and RPBE and ωB97M-V on a cluster": {"on_each_member's_sign": {"agree": 3, "disagree": 0}, "on_each_pair's_order": {"agree": 2, "disagree": 0, "too_close_to_tell": 1}}, "all methods": {"on_each_member's_sign": {"agree": 1, "disagree": 2}, "on_each_pair's_order": {"agree": 2, "disagree": 0, "too_close_to_tell": 1}}, "HSE06-D3(BJ) against r²SCAN+rVV10": {"on_each_member's_sign": {"agree": 3, "disagree": 0}, "on_each_pair's_order": {"agree": 2, "disagree": 0, "too_close_to_tell": 1}, "mean_difference": 0.06, "mean_absolute_difference_as_percent_of_the_mean_size": 18.0, "mean_absolute_difference_in_changes_between_members_as_percent_of_their_mean_size": 7.4}, "rev-vdW-DF2 against r²SCAN+rVV10": {"on_each_member's_sign": {"agree": 3, "disagree": 0}, "on_each_pair's_order": {"agree": 2, "disagree": 0, "too_close_to_tell": 1}, "mean_difference": 0.0533, "mean_absolute_difference_as_percent_of_the_mean_size": 16.0, "mean_absolute_difference_in_changes_between_members_as_percent_of_their_mean_size": 3.7}, "CCSD(T) on a cluster against r²SCAN+rVV10": {"on_each_member's_sign": {"agree": 3, "disagree": 0}, "on_each_pair's_order": {"agree": 2, "disagree": 0, "too_close_to_tell": 1}, "mean_difference": 0.07, "mean_absolute_difference_as_percent_of_the_mean_size": 21.0, "mean_absolute_difference_in_changes_between_members_as_percent_of_their_mean_size": 7.4}, "RPBE against r²SCAN+rVV10": {"on_each_member's_sign": {"agree": 1, "disagree": 2}, "on_each_pair's_order": {"agree": 2, "disagree": 0, "too_close_to_tell": 1}, "mean_difference": 0.363, "mean_absolute_difference_as_percent_of_the_mean_size": 109.0, "mean_absolute_difference_in_changes_between_members_as_percent_of_their_mean_size": 44.4}, "ωB97M-V on a cluster against r²SCAN+rVV10": {"on_each_member's_sign": {"agree": 3, "disagree": 0}, "on_each_pair's_order": {"agree": 2, "disagree": 0, "too_close_to_tell": 1}, "mean_difference": 0.06, "mean_absolute_difference_as_percent_of_the_mean_size": 18.0, "mean_absolute_difference_in_changes_between_members_as_percent_of_their_mean_size": 7.4}}}, {"quantity": "the reaction energy, in eV", "methods_and_checks": ["Plane-wave PAW DFT on slabs in VASP 6.6.1, with no zero-point terms. A learned potential proposed the structures, r²SCAN+rVV10 converged them, and any other method is a single point on those. Where 17 saddles from the same search were set against experiments, mostly for small molecules on silicon and metals, r²SCAN+rVV10's energy from the gas was off by 0.38 eV on average (70% of their mean size), and too low in 16. Against seven measured activation energies of eliminations from silanes, halodisilanes and germanes in the gas, r²SCAN+rVV10 with zero-point terms was off by 0.18 eV on average (8%), and missed our mark on the changes between like reactions (0.28 eV off, or about 100% of their mean size). On those molecules ωB97M-V (7%) and CCSD(T) (5%) met our marks. These checks, and any counts of repeated searches, are from calculations in our DFT code, another code. The quickest 26 of 28 steps that were searched afresh in both codes had the same sort of outcome, though in one a search found only a part of the path. Their r²SCAN+rVV10 barriers and other energies differed by a mean 0.018 eV (under 2%), and by at most 0.05 eV but for two reaction energies (0.13 and 0.28 eV), whose searches probably found different products. The other 2 weren't compared. RPBE has no dispersion term, so can put a state that dispersion binds, as it does a large adsorbed molecule, far too high. The methods' agreement is therefore also counted without it. A value “on a cluster” is a hybrid's on the slab, corrected to the named method on a cluster that is cut from it, and so isn't independent of that hybrid's."], "members": [{"member": "0, (*O)₃SiF, bond to *O (a back bond)", "r²SCAN+rVV10": -0.74, "CCSD(T) on a cluster": -0.34, "HSE06-D3(BJ)": -0.69, "rev-vdW-DF2": -0.65, "RPBE": 0.07, "ωB97M-V on a cluster": -0.43}, {"member": "1, (*O)₂SiF₂, bond to *O (a back bond)", "note": "It's to the lowest product found. The path's own is -0.86 eV in r²SCAN+rVV10.", "r²SCAN+rVV10": -0.92, "HSE06-D3(BJ)": -0.87, "rev-vdW-DF2": -0.86, "RPBE": -0.25}, {"member": "2, (*O)SiF₃, bond to *O (a back bond)", "r²SCAN+rVV10": -1.01, "CCSD(T) on a cluster": -0.63, "HSE06-D3(BJ)": -0.96, "rev-vdW-DF2": -0.99, "RPBE": -0.5, "ωB97M-V on a cluster": -0.72}], "agreement": {"margin": 0.03, "all methods but CCSD(T) on a cluster and RPBE and ωB97M-V on a cluster": {"on_each_member's_sign": {"agree": 3, "disagree": 0}, "on_each_pair's_order": {"agree": 3, "disagree": 0}}, "all methods": {"on_each_member's_sign": {"agree": 2, "disagree": 1}, "on_each_pair's_order": {"agree": 3, "disagree": 0}}, "HSE06-D3(BJ) against r²SCAN+rVV10": {"on_each_member's_sign": {"agree": 3, "disagree": 0}, "on_each_pair's_order": {"agree": 3, "disagree": 0}, "mean_difference": 0.05, "mean_absolute_difference_as_percent_of_the_mean_size": 5.6, "mean_absolute_difference_in_changes_between_members_as_percent_of_their_mean_size": 0.0}, "rev-vdW-DF2 against r²SCAN+rVV10": {"on_each_member's_sign": {"agree": 3, "disagree": 0}, "on_each_pair's_order": {"agree": 3, "disagree": 0}, "mean_difference": 0.0567, "mean_absolute_difference_as_percent_of_the_mean_size": 6.4, "mean_absolute_difference_in_changes_between_members_as_percent_of_their_mean_size": 25.9}, "RPBE against r²SCAN+rVV10": {"on_each_member's_sign": {"agree": 2, "disagree": 1}, "on_each_pair's_order": {"agree": 3, "disagree": 0}, "mean_difference": 0.663, "mean_absolute_difference_as_percent_of_the_mean_size": 74.5, "mean_absolute_difference_in_changes_between_members_as_percent_of_their_mean_size": 111.1}, "CCSD(T) on a cluster against r²SCAN+rVV10": {"on_each_member's_sign": {"agree": 2, "disagree": 0}, "on_each_pair's_order": {"agree": 1, "disagree": 0}, "mean_difference": 0.39, "mean_absolute_difference_as_percent_of_the_mean_size": 44.6, "mean_absolute_difference_in_changes_between_members_as_percent_of_their_mean_size": 7.4}, "ωB97M-V on a cluster against r²SCAN+rVV10": {"on_each_member's_sign": {"agree": 2, "disagree": 0}, "on_each_pair's_order": {"agree": 1, "disagree": 0}, "mean_difference": 0.3, "mean_absolute_difference_as_percent_of_the_mean_size": 34.3, "mean_absolute_difference_in_changes_between_members_as_percent_of_their_mean_size": 7.4}}}]}